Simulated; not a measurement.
{"formula": "Sc4Ag3In2", "space_group": "C2/m", "property": "Bader charges", "method": {"name": "r²SCAN, with Bader's analysis of the density", "program": "our DFT code", "known_error": "In our tests on over 100 crystals, our DFT code's and VASP's mean charges of an element differed by 0.01 e in the median, and by about 0.3 e at most, in perchlorates, where our DFT code's match a calculation with all the electrons."}, "notes": ["Sites are numbered by element in the order of the structure's list, and are given only where an element's atoms differ by 0.05 e or more.", "A Bader charge is not an oxidation state: in a salt it's usually smaller, and in an alloy it also counts how the atoms share the space.", "Our own script averages the atoms' charges, and gives any maximum of the density on a bond between two like atoms of a non-metal or metalloid to those atoms.", "Electrons between the atoms, as in an electride, count as an atom's unless the density has a maximum there."], "values": {"mean_charges_e": {"Sc": 1.41, "Ag": -1.19, "In": -1.03}, "charges_of_unlike_sites_e": {"Ag1": -1.5, "Ag2": -1.04}, "mean_basin_volumes_Å3": {"Sc": 12.9, "Ag": 25.5, "In": 28.3}}, "structure": {"cell": {"a": 9.643, "b": 4.554, "c": 8.974, "beta": 110.38}, "sites": [["Sc", "4i", 0.0336, 0, 0.3419], ["Sc", "4i", 0.3445, 0, 0.1131], ["Ag", "2a", 0, 0, 0], ["Ag", "4i", 0.3495, 0, 0.4416], ["In", "4i", 0.3047, 0, 0.7552]], "relaxed_in": "r²SCAN", "starting_structure": "a calculated one from the Alexandria database"}, "ground_state": {"method": "r²SCAN", "program": "our DFT code", "energy_above_hull_meV_per_atom": 80, "magnetic_order": "none"}, "run_times": {"this_property": ["Our DFT code, r²SCAN single point with Bader charges (9 atoms, 540 k-points): 9 s on 16 vCPUs (AMD EPYC)."]}}